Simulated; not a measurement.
{"formula": "CuScO2", "space_group": "R-3m", "property": "point defect", "of": {"defect": "Cu vacancy"}, "method": {"name": "HSE06 supercell at one k-point, with the atoms held where r²SCAN left them after a search in PBEsol, and corrected for its size", "program": "VASP 6.6.1, with our DFT code for the band gap and the permittivities, and pydefect 0.10.1 for the correction", "known_error": "This sort of defect wasn't checked systematically, but donors' levels deeper than 0.1 eV were 0.3 eV from measured ones on average, and anion vacancies' 0.5 eV."}, "notes": ["Charges from +1 to −1 were calculated, in a supercell of 60 atoms whose images lie 9.6 Å apart. There, at one mean-value k-point, away from Γ, VASP relaxed seven defect structures with PBEsol, and then, with r²SCAN, the best at each charge that the defect held. A relaxation stops, often at its first step in the second functional, once it is predicted to gain under 4 meV more in the first or 8 meV in the second, and that gain is counted. One that runs out of steps may have up to 50 meV left. The size correction (after Kumagai and Oba) uses a static permittivity of 8.0 to 14.8 by axis.", "The remaining notes are on the crystal's structure and ground state.", "r²SCAN binds monovalent Cu in oxides too weakly against divalent Cu and the metal, by about 0.1 eV for each Cu atom in our test against measurement. So it makes Cu₂O unstable against CuO and Cu, though the real one is stable.", "r²SCAN puts Cu's and Ag's filled d levels too high, so such a compound's gap is typically 0.8 to 1.5 eV too narrow, and can close."], "caution": "Some of these results are doubtful; see the notes after them.", "structure": {"cell": {"a": 3.216, "c": 17.031}, "sites": [["Cu", "3a", 0, 0, 0], ["Sc", "3b", 0, 0, 0.5], ["O", "6c", 0, 0, 0.107]], "relaxed_in": "r²SCAN", "starting_structure": "a measured one from the Crystallography Open Database"}, "values": {"host_band_gap_eV": 3.6, "stable_charges": [0, -1], "transition_levels": [{"charges": "0/-1", "above_valence_band_eV": null, "below_conduction_band_eV": null}]}, "ground_state": {"method": "r²SCAN", "program": "our DFT code", "energy_above_hull_meV_per_atom": 12, "magnetic_order": "none"}, "notes_on_the_results": {"notes": ["VASP then ran HSE06 on three of the defect's structures and on the perfect cell, with the atoms held. Those are the states that were stable in r²SCAN or might become so, and the hybrid hasn't tested any other charge. The valence-band top is the perfect cell's highest level, moved by r²SCAN's step from its k-point to the true top, and the gap of 3.6 eV is HSE06's by our DFT code.", "A carrier that is widely spread in r²SCAN isn't shown to be localised in the hybrid. In so small a cell its exchange with itself and the size correction then make its level too deep, so that isn't settled. In our tests such acceptors came out 0.15 to 0.35 eV deeper than measured.", "As the Fermi level rises through the gap, the defect's charge goes from 0 to −1. (0/−1) isn't settled, and came out 0.29 eV above the valence-band top and 3.30 eV below the conduction-band bottom. No positive state was found to be stable in the gap.", "Counting from the valence-band top, the study from r²SCAN's energies, in the same gap, has (0/−1) at 0.04 eV.", "At a charge of −1, its 2 nearest O (at first 1.82 Å away) move about 0.05 Å outwards. At a charge of 0, with one unpaired electron and 68% of the atoms' spin on six Cu, its 2 nearest O (at first 1.82 Å away) move about 0.05 Å outwards.", "In HSE06 some of the charge is in a band at a charge of +1, so that state is left out.", "HSE06 often makes so wide a gap too narrow, by a few tenths of an eV or, in the widest, by over 2 eV, so levels may lie further from one edge or both than is given, and one just inside the true gap may be missed."]}, "run_times": {"this_property": ["Our DFT code, r²SCAN single point (4 atoms, 196 k-points): 3 s on 4 vCPUs (AMD EPYC).", "Our DFT code, HSE06 single point with band energies, 2 runs (4 atoms, 196 k-points): 7 s (bands at 1 k-point) and 23 s (bands at 3 k-points) on 16 vCPUs (AMD EPYC).", "Our DFT code, r²SCAN single point with band energies (4 atoms, 432 k-points, bands at 4 k-points): 3 s on 4 vCPUs (AMD EPYC).", "Our DFT code, r²SCAN DFPT Γ-point phonons, permittivity and Born charges with their ground state (4 atoms, 338 k-points, further k-points of its own for the field's response): 13 s on 4 vCPUs (AMD EPYC).", "pydefect, finite-size charge corrections, 9 runs: 1 to 3 s each on 4 vCPUs, summing to 18 s.", "Its runs, timed or not, include those on the perfect crystal, and the semilocal search for the defect's structures."]}}